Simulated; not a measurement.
{"formula": "CaAg2Ga", "space_group": "R-3m", "property": "electric field gradients and quadrupole couplings", "method": {"name": "r²SCAN", "program": "dft", "known_error": "In our tests on 74 crystals, 83 quadrupole couplings of various elements lay typically 10% from the measured ones, and within 25% four times in five, though small ones can be far off."}, "notes": ["The gradients are for atoms at rest. Vzz is the tensor's principal value of largest size. A coupling is the size of eQVzz/h, for the isotope's tabulated quadrupole moment Q (Stone, IAEA, INDC(NDS)-0833, 2021)."], "caution": "Some of these results are doubtful; see the notes after them.", "structure": {"cell": {"a": 4.553, "c": 14.558}, "sites": [["Ca", "3a", 0, 0, 0], ["Ag", "6c", 0, 0, 0.2076], ["Ga", "3b", 0, 0, 0.5]], "relaxed_in": "r²SCAN", "starting_structure": "a calculated one from the Alexandria database"}, "values": {"sites": {"Ca": {"Vzz_1e21_V_per_m2": -1.27, "asymmetry": 0.0, "isotope": "43Ca", "quadrupole_coupling_size_MHz": 1.26, "highest_NQR_line_MHz": 0.269}, "Ag": {"Vzz_1e21_V_per_m2": 11.3, "asymmetry": 0.0}, "Ga": {"Vzz_1e21_V_per_m2": 7.63, "asymmetry": 0.0, "Vzz_axis": "along c", "isotope": "69Ga", "quadrupole_coupling_size_MHz": 31.5, "highest_NQR_line_MHz": 15.8}}}, "ground_state": {"method": "r²SCAN", "program": "dft", "energy_above_hull_meV_per_atom": 102, "magnetic_order": "none"}, "notes_on_the_results": {"notes": ["By Löwdin's projections, Ga's p orbital along the axis of Vzz holds 0.93 electrons, and the two across it 1.00 each on average. These counts move charge from anions to cations, so they compare only between sites with like neighbours, and to about 0.03 electron. In our tests an imbalance of under 0.2 electron followed the gradient poorly.", "At Ca and Ag, a coarser mesh of k-points may change the gradient by up to a quarter, or by 0.04 × 10²¹ V/m² where it is small.", "The remaining notes are on the crystal's structure and ground state.", "Another structure of this formula, one from Alexandria in space group Pnma, lies 81 meV per atom below the crystal."]}, "run_times": {"this_property": ["r²SCAN single point with electric field gradients, 2 runs (4 atoms): 17 s (5,488 k-points) and 29 s (12,800 k-points) on 16 vCPUs (Intel Xeon).", "r²SCAN single point (4 atoms, 2,700 k-points): 47 s on 4 vCPUs (Intel Xeon).", "Together these used 15 vCPU-minutes."]}}